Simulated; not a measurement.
{"step": "C2* → 2 C*", "face": "CoSi₂(110)", "about": "Part of a network of reactions for the thermal atomic layer deposition of CoSi2 on itself. The slab was cut from the crystal at rev-vdW-DF2's lattice (a = 5.349 Å), and is 7.6 Å thick, with its lowest 60% of atoms held and Co and Si outermost. In rev-vdW-DF2 its surface energy is 16% above that of the lowest face that was tried, (111), at chemical potentials midway between those of the film's equilibria with its two neighbouring solids. In rev-vdW-DF2's tests of this slab with Cl, CO and an adatom, a finer k-mesh than the energies' moved an energy of adsorption by up to 0.03 eV (1.8%), a wider cell (where the site was the same) by 0.02 eV (1.3%), and more held layers by 0.03 eV (1.8%), where the percentages are of those energies' mean size.", "method": "Plane-wave PAW DFT in our DFT code. rev-vdW-DF2 made the structures and vibrations, from starts that learned potentials proposed, and r²SCAN+rVV10, optB88-vdW and RPBE are single points on those structures. optB88-vdW is close kin to rev-vdW-DF2, so their agreement shows little, and RPBE has no dispersion, so it binds large fragments too weakly. A star marks what is adsorbed. Each fragment is alone in its cell on a clean face, where a film that grows is crowded and rough. Energies are electronic, with no zero-point energy unless they say so. The slab is Co30Si60, with its lowest 54 atoms held, in a cell of 1.21 nm² by 22.5 Å, with a dipole correction. Its k-mesh is 2×2 shifted for structures and 3×3 shifted for energies, which are extrapolated from a Gaussian smearing of 0.2 eV. Each energy had a search for lower electronic states. rev-vdW-DF2's also tested for a magnet, and the other methods have spin only where it found one. Wavenumbers are with the slab held still, so by the reduced mass the stretch of a bond to one of its atoms is too low, by up to about half where that atom is much the lighter. Reactants and products are each at their lowest found, and apart, from runs that aren't among those timed here. Atoms count as bonded within 1.22 times the sum of their covalent radii plus 0.1 Å, and hollows of different stacking aren't told apart.", "search": "The learned potential PET-MAD began 18 scans and 40 guesses with the bonds half made, and refined the lowest, which it also tried at 24 other places. Another learned potential climbed from 32 copies of the lowest tops. DFT tried 4 of the lowest paths, and a lower one may exist. Moves between sites and conformers are taken to be faster than the step. One calculator jumped between all these structures, which is the likely cause of any warning on its trajectory's energy.", "known_errors": ["Against 15 barriers of small molecules on Ru, Rh, Ir and NiAl, derived from measurements (three are those of functionals that match molecular beams, one of them RPBE), the mean absolute error was 0.41 eV (46% of the mean size) in rev-vdW-DF2, 0.50 (55%) in r²SCAN+rVV10, 0.35 (39%) in optB88-vdW and 0.16 (18%) in RPBE. On average rev-vdW-DF2 put the 7 from the gas 0.56 eV (77%) too low, the 5 splittings on the surface 0.29 eV (31%) too low and the 3 recombinations 0.28 eV (22%) too high. In rev-vdW-DF2, 29 differences between them of over 0.2 eV (0.87 on average) were 58% off, and 86% had the right sign. So rev-vdW-DF2 missed our pass mark (0.2 eV and 25%, with differences under 50% off and 85% right in sign). RPBE met it. Trends between faces are barely tested. No measured case had a halogen, a precursor or a large ligand, or was on Mo or a silicide.", "No measured case had B, Si, P, a bare cluster or a C–C scission, and the error in an energy of formation grows with each atom.", "A random 162 steps were searched again on PET-MAD alone, about three times as hard and from another seed. In rev-vdW-DF2 its top was over 0.1 eV lower (about 14% of a typical barrier) in 24, and that much higher in 11. Only 10 of the lower ones were converged saddles that lead to the products, and those were at most 0.5 eV lower.", "As a test of the program alone, VASP made r²SCAN+rVV10 single points on the same structures for 1099 steps of smaller fragments without spin. Its barriers differed from our DFT code's by a mean 0.004 eV (0.6% of their mean size), and by at most 0.03."], "outcome": "The top is a saddle that was converged on DFT's forces, with a negative curvature along its mode. DFT relaxations from its two sides gave the structures before and after it. Those could stop at 0.05 eV/Å, so either may be a shelf and no true minimum.", "top_above_the_reactants_eV": {"rev-vdW-DF2": 1.59, "r²SCAN+rVV10": 1.84, "optB88-vdW": 1.55, "RPBE": 1.69, "range": "0.29 eV, 17% of their mean size (0.29 eV without RPBE)"}, "reaction_energy_eV": {"rev-vdW-DF2": 0.64, "r²SCAN+rVV10": 0.49, "optB88-vdW": 0.66, "RPBE": 0.55, "range": "0.17 eV, 29% of their mean size (0.17 eV without RPBE)", "signs": "agree"}, "rates": {"about": "By transition-state theory, at kT/h over the highest in free energy of the top and the two sides, with no tunnelling, diffusion or count of equivalent paths. Where two fragments meet, a constant is per site, and is to be multiplied by both coverages. The adsorbate's atoms vibrate harmonically on a rigid slab, with imaginary modes and those under 50 cm⁻¹ raised to that, which understates the entropy of what is loosely bound.", "°C": [200, 300, 400], "forward": {"rev-vdW-DF2_zero_point_change_to_the_top_eV": -0.06, "rev-vdW-DF2_prefactor_over_the_top_at_300_°C_per_s": "6.1e+12", "log10_rate_constant_per_s": {"rev-vdW-DF2": [-3.5, -0.6, 1.4], "r²SCAN+rVV10": [-6.2, -2.8, -0.5], "optB88-vdW": [-3.1, -0.3, 1.7], "RPBE": [-4.5, -1.5, 0.7], "range": [3.1, 2.5, 2.2], "range_without_RPBE": [3.1, 2.5, 2.2]}}, "backward": {"rev-vdW-DF2_zero_point_change_to_the_top_eV": -0.05, "rev-vdW-DF2_prefactor_over_the_top_at_300_°C_per_s": "1.3e+13", "log10_rate_constant_per_s": {"rev-vdW-DF2": [3.5, 5.2, 6.4], "r²SCAN+rVV10": [-0.8, 1.7, 3.4], "optB88-vdW": [4.1, 5.7, 6.9], "RPBE": [1.5, 3.6, 5.0], "range": [4.9, 4.0, 3.5], "range_without_RPBE": [4.9, 4.0, 3.5]}}}, "in_rev-vdW-DF2": {"apart": {"C2*": "C to 1 Co and 1 Si (×2)", "C*": "C to 2 Co and 2 Si"}, "along_the_path": {"before": {"eV_against_the_top_on_the_structures_mesh": -1.27, "parting_C1–C2_Å": 1.41, "bonded": "C to 1 Co and 2 Si (×2)"}, "top": {"eV_against_the_top_on_the_structures_mesh": 0.0, "parting_C1–C2_Å": 2.17, "bonded": "C to 1 Co and 3 Si; C to 1 Co and 2 Si"}, "after": {"eV_against_the_top_on_the_structures_mesh": -0.23, "parting_C1–C2_Å": 2.72, "bonded": "C to 1 Co and 3 Si; C to 2 Co and 2 Si"}}, "at_the_top": {"bonds_to_the_slab_Å": {"C1–Si(s)": [1.89, 1.93, 1.96], "C1–Co(s)": [2.0], "C2–Co(s)": [1.73], "C2–Si(s)": [1.82, 2.06]}, "bader_charge_e": -3.24, "bader_charges_e": {"C1": -1.97, "C2": -1.26}, "work_function_eV": {"clean": 5.09, "with_it": 5.03}, "d_band_centre_of_the_bonded_atoms_when_clean_eV": -1.17, "largest_move_of_a_slab_atom_Å": 1.33, "wavenumbers_cm-1": "47i 272 392 447 702 895", "structure_Å": "C1 0.00 0.00 -0.07; C2 2.16 0.23 -0.13; Si(s) -0.50 -0.09 -1.96; Co(s) 1.15 1.61 -0.32; Si(s) 0.23 -1.87 0.11; Si(s) -1.18 1.52 0.09; Si(s) 2.26 0.86 -2.09; Si(s) 3.17 -1.22 0.33"}}, "notes_on_the_results": {"doubts": ["The top moves an atom of the slab by 1.33 Å, so it doesn't simply lie on the face as that was cut."]}, "run_times": ["a search for a fragment's poses with the learned potential PET-MAD (92 atoms): 210 s on 16 vCPUs (AMD EPYC).", "a search for a step's saddles with the learned potential PET-MAD (92 atoms): 440 s on 16 vCPUs (AMD EPYC).", "rev-vdW-DF2 search for a saddle and its ends in our DFT code, with the learned potential PET-MAD choosing the steps, 2 runs (92 atoms): 598 to 936 s each on 16 vCPUs (AMD EPYC, Intel Xeon).", "rev-vdW-DF2 relaxation of a slab in our DFT code (90 atoms): 25 s on 16 vCPUs (AMD EPYC).", "rev-vdW-DF2 single point on a slab in our DFT code, with a search for lower electronic states, 3 runs (90 to 92 atoms): 28 to 353 s each on 16 vCPUs (AMD EPYC).", "r²SCAN+rVV10 single point on a slab in our DFT code, with a search for lower electronic states, 2 runs (90 to 92 atoms): 103 to 234 s each on 16 vCPUs (AMD EPYC, Intel Xeon).", "optB88-vdW single point on a slab in our DFT code, with a search for lower electronic states, 2 runs (90 to 92 atoms): 46 to 138 s each on 16 vCPUs (Intel Xeon).", "RPBE single point on a slab in our DFT code, with a search for lower electronic states, 2 runs (90 to 92 atoms): 31 to 50 s each on 16 vCPUs (AMD EPYC, Intel Xeon).", "searches for saddles and their ends with a learned potential, and not DFT (92 atoms): 23 s on one shared H100.", "rev-vdW-DF2 force constants of an adsorbate by finite differences in our DFT code (92 atoms): 232 s on 16 vCPUs (AMD EPYC)."]}